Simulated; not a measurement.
{"formula": "Co3VSe2S2", "space_group": "Cmm2", "property": "altermagnetism and spin splitting", "method": {"name": "r²SCAN", "program": "dft", "known_error": "Its classing of a given order agreed with a second analysis for all 137 antiferromagnets in our tests, so it is as sure as the calculated order and structure."}, "notes": ["These values belong to the calculated collinear order, which may well not be the real one, and another order would have others.", "The remaining notes are on the crystal's structure and ground state.", "r²SCAN's large moments can open a gap in a chalcogenide or pnictide of Fe, Co or Ni that is really a metal, as FeSe is, though a real gap may also be over twice as wide.", "r²SCAN can choose the wrong magnetic order, or give one to a crystal that really has none.", "r²SCAN puts the magnetic metals Cr, Fe and Co too low in energy beside many of their compounds, so this crystal's energy above the hull may be too high."], "caution": "The crystal's structure or ground state is in some doubt; see the notes after the results.", "structure": {"cell": {"a": 7.486, "b": 7.789, "c": 5.37}, "sites": [["Co", "2a", 0, 0, 0], ["Co", "4c", 0.25, 0.25, 0.4548], ["V", "2a", 0, 0, 0.5015], ["Se", "4e", 0, 0.253, 0.7416], ["S", "4d", 0.24, 0, 0.2521]], "relaxed_in": "r²SCAN", "starting_structure": "a calculated one from the Open Quantum Materials Database"}, "values": {"is_altermagnet": false, "largest_spin_moment_within_a_sphere_μB": 1.81}, "ground_state": {"method": "r²SCAN", "program": "dft", "energy_above_hull_meV_per_atom": 33, "magnetic_order": "antiferromagnetic"}, "notes_on_the_results": {"notes": ["In the calculated order, spins are opposed in half of the Co1–Co2 pairs at 3.64 Å and in none of the Co2–Co2 pairs at 3.74 Å. An element's sites are numbered as they come in the structure. The real crystal's pattern can be another.", "It isn't an altermagnet, since a translation takes one spin's atoms to the other's, which makes the two spins' bands the same at every k-point. None of the orders that were searched is one.", "The remaining notes are on the crystal's structure and ground state.", "In its magnetic order, a distortion strains the crystal by up to 0.9% and shifts atoms by up to 0.07 Å, which is averaged out in the structure that is given."]}}